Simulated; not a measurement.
{"formula": "ZrCuGe", "space_group": "Pnma", "property": "phonon-limited electrical resistivity", "method": {"name": "Harmonic phonons and their coupling to the electrons by linear response in r²SCAN, without spin–orbit coupling, and then the Boltzmann equation, whose result our own script scales to the converged plasma energy", "program": "dft", "known_error": "In our tests it gave 0.35 to 1.6 times the measured resistivities of 37 compounds, and typically 0.85 times."}, "notes": ["The mesh of phonons stands for a supercell 12 Å wide. The electrons' smearing of 0.4 eV, with which the phonons were calculated, can hide a weak charge-density wave. For the sums over the Fermi surface, the phonons and their coupling were interpolated onto a much denser mesh.", "The resistivity that is given without an axis is the inverse of the conductivity's mean over directions, the mean free path is a mean too, and the plasma energy a root mean square.", "In our tests on 20 superconductors, λ in r²SCAN was typically 1.5 times the value inferred from experiment."], "caution": "Some of these results are doubtful; see the notes after them.", "values": {"resistivity_300K_microohm_cm": 34, "resistivity_by_axis_300K_microohm_cm": {"a": 23, "b": 48, "c": 42}, "resistivity_rise_300K_percent_per_K": 0.36, "resistivity_77K_microohm_cm": 5.1, "resistivity_of_8nm_wire_along_best_of_three_axes_300K_microohm_cm": 37, "current_weighted_mean_free_path_300K_nm": 6.0, "drude_lifetime_300K_fs": 14, "electronic_thermal_conductivity_by_wiedemann_franz_300K_W_per_m_K": 21, "plasma_energy_eV": 3.1, "plasma_energy_by_axis_eV": {"a": 3.8, "b": 2.7, "c": 2.9}, "root_mean_square_fermi_speed_1e6_m_per_s": 0.39, "states_of_both_spins_at_fermi_level_per_eV_per_atom": 0.4, "electron_phonon_coupling_lambda": 0.28, "transport_electron_phonon_coupling": 0.3, "phonon_energy_below_which_half_of_the_transport_coupling_lies_meV": 18, "phonon_energy_below_which_half_of_the_resistivity_at_77K_lies_meV": 16}, "structure": {"cell": {"a": 6.56, "b": 4, "c": 7.367}, "sites": [["Zr", "4c", 0.0086, 0.25, 0.1973], ["Cu", "4c", 0.1734, 0.25, 0.5783], ["Ge", "4c", 0.2784, 0.25, 0.9013]], "relaxed_in": "r²SCAN", "starting_structure": "a calculated one from the Materials Project"}, "ground_state": {"method": "r²SCAN", "program": "dft", "energy_above_hull_meV_per_atom": 5, "magnetic_order": "none"}, "notes_on_the_results": {"notes": ["In μΩ cm, the resistivity is 1207 times the transport coupling, λ_tr, over the square of the plasma energy in eV, times 0.95 for how fully 300 K excites the phonons, and times 0.99 for the rest: the current favours the states that scatter least, and the bands change within kT of the Fermi level. The rise with temperature and the value at 77 K are by Ziman's formula, which at 77 K lay 10 to 80% above the full Boltzmann equation in our tests.", "The wire is a square one along a, the best of three directions at right angles, whose walls scatter every electron diffusely. Wires in other directions may differ: in our two tests on cubic metals, they gave up to 7% more in NiAl, and about twice as much in ReO₃.", "The mean free path isn't scaled to the converged plasma energy, and its convergence with the mesh for the Fermi surface wasn't checked. With an eighth of the points on the mesh for the Fermi surface, the resistivity comes out within 1%, and the wire's differs by under 1%. The full mesh's density of states is within 3% of the converged one. The phonons' own mesh wasn't refined. At q = (0, 0, 0.5), q = (0, 0.5, 0), q = (0, 0.5, 0.5), q = (0.5, 0, 0.5), q = (0.5, 0.5, 0) and q = (0.5, 0.5, 0.5) in the reciprocal axes of the cell that is given, where a distortion would double the primitive cell, the phonons are merely interpolated, so an instability there could be missed.", "The remaining notes are on the crystal's structure and ground state.", "The crystal lies 5 meV per atom above another structure of this formula, one built by analogy with a form of HfCuGe, in space group I4/mmm."]}, "run_times": {"this_property": ["r²SCAN single point, 2 runs (12 atoms): 8 s (54 k-points) and 28 s (450 k-points) on 4 vCPUs (Intel Xeon 6975P-C).", "r²SCAN relaxation (12 atoms, 224 k-points, 2 steps): 18 s on 4 vCPUs (Intel Xeon 6975P-C).", "r²SCAN DFPT electron–phonon coupling with its ground state, Boltzmann resistivity and Eliashberg equations (12 atoms, 324 k-points, 12-point q-mesh, 6,144-point fine k- and q-mesh): 42 min on 60 vCPUs (Intel Xeon).", "Together these used 42 vCPU-hours."]}}